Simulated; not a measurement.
{"formula": "Ba3CaU2O9", "space_group": "P-3m1", "property": "effective masses", "method": {"name": "r²SCAN+U without spin–orbit coupling or phonons, as the bare bands' conductivity masses, averaged over each edge's carriers at 300 K", "program": "The DFT code and BoltzTraP2 26.3.1"}, "notes": ["A carrier's mass is the harmonic mean over directions.", "The distance to the next band is the least at one k-point, among the states within 0.1 eV of the edge.", "The moments are held in their order, which a real crystal may have lost at 300 K. Another order, even of nearly the same energy, can halve or double a heavy mass.", "Values are capped at 50 mₑ. A heavier mass is only rough, and the interpolation's noise can make it far too light.", "These masses can depend strongly on the U, and with the same U two codes differed by a quarter in one of our tests. Real carriers in such a crystal may hop as small polarons, which are left out.", "In reality an actinide's 5f bands are much changed by spin–orbit coupling and by correlation, which are left out, so the figures for any edge that is made of them are only a rough guide.", "The remaining notes are on the crystal's structure and ground state.", "The ground state's moments on uranium are the spins alone, without the orbital moments that spin–orbit coupling brings. The real moments on uranium, and their order, may be quite different, or they may vanish.", "In our tests on UO₂, CeO₂ and CeF₃, the gap in r²SCAN+U was about 1 to 3 eV too narrow (against the measured gaps in Chen and Kaltsoyannis, J. Phys. Chem. C 126, 11426, 2022; Lukens et al., Chemical Science, 2023; and Itoh et al., Journal of Luminescence, 2009).", "With spin–orbit coupling a gap in r²SCAN+U is usually too narrow, so it needn't be nearer the real one than the gap without.", "r²SCAN+U can choose the wrong magnetic order, or give one to a crystal that really has none."], "caution": "Some of these results are doubtful; see the notes after them.", "values": {"electron_mass_mₑ": 4.0, "electron_masses_by_direction_mₑ": {"in the ab plane": 2.8, "along c": 32}, "electron_density_of_states_mass_mₑ": 6.9, "effective_density_of_conduction_states_at_300_K_per_cm3": 4.5e+20, "conduction_bottom_at": "Γ", "distance_to_the_next_conduction_band_of_its_spin_eV": 0.0, "hole_mass_mₑ": "over 50", "hole_masses_by_direction_mₑ": {"in the ab plane": "over 50", "along c": 47}, "hole_density_of_states_mass_mₑ": 32, "effective_density_of_valence_states_at_300_K_per_cm3": 4.5e+21, "valence_top_at": "K", "distance_to_the_next_valence_band_of_its_spin_eV": 1.22}, "structure": {"cell": {"a": 6.191, "c": 7.605}, "sites": [["Ba", "1a", 0, 0, 0], ["Ba", "2d", "1/3", "2/3", 0.3518], ["Ca", "1b", 0, 0, 0.5], ["U", "2d", "1/3", "2/3", 0.8315], ["O", "3e", 0.5, 0, 0], ["O", "6i", 0.1738, 0.8262, 0.6739]], "relaxed_in": "r²SCAN+U (U = 1 eV on uranium)", "starting_structure": "a calculated one from the Alexandria database"}, "ground_state": {"method": "r²SCAN+U", "program": "dft", "energy_above_hull_meV_per_atom": 0, "magnetic_order": "antiferromagnetic"}, "notes_on_the_results": {"notes": ["Two bands of one spin meet at the conduction bottom, to within 5 meV.", "The valence band comes within 0.02 eV of its top at Γ too.", "Holes, whose edge lies at K: 2800 mₑ in the ab plane and 47.2 along c, with a harmonic mean of 140. Their band comes within 0.02 eV of that edge at Γ, where the gap counts as direct. Their density-of-states mass, with all bands and valleys, is 31.8 mₑ. At the edge's own wavevector, the next band of its spin lies 1.22 eV lower. Among the states within 0.1 eV of the edge, that vertical distance is no smaller."], "on_the_method": {"known_error": "We have no test on magnets or on bands as narrow as its electrons' and holes', whose masses depend strongly on the functional and the U, and whose real carriers often hop as small polarons."}}, "run_times": {"this_property": ["r²SCAN+U single point with band energies, 5 runs (15 atoms, 144 k-points, spin-polarised): from 30 s (bands at 38 k-points) to 1.8 min (bands at 168 k-points) on 16 vCPUs, summing to 5.5 min.", "BoltzTraP2, band interpolation and Boltzmann transport (15 atoms, 14 bands, 186 irreducible k-points): 11 s on 4 vCPUs (AMD EPYC).", "Together these used 89 vCPU-minutes."]}}